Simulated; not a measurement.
{"formula": "Zr3Sn2Se8", "space_group": "C2/m", "property": "point defect", "of": {"defect": "interstitial Se"}, "method": {"name": "HSE06 supercell at one k-point, with the atoms held where r²SCAN+rVV10 left them after a search in PBEsol, and corrected for its size", "program": "VASP 6.6.1, with our DFT code for the band gap and the permittivities, and pydefect 0.10.1 for the correction"}, "notes": ["Charges from 0 to −2 were calculated, in a supercell of 52 atoms whose images lie 10.2 Å apart. There, at one mean-value k-point, away from Γ, VASP relaxed ten defect structures with PBEsol, and then, with r²SCAN+rVV10, the best at each charge that the defect held. A relaxation stops, often at its first step in the second functional, once it is predicted to gain under 4 meV more in the first or 8 meV in the second, and that gain is counted. One that runs out of steps may have up to 50 meV left. The size correction (after Kumagai and Oba) uses a static permittivity of 35 to 97 by axis.", "VASP then ran HSE06 on one of the defect's structures and on the perfect cell, with the atoms held. Those are the states that were stable in r²SCAN or might become so, and the hybrid hasn't tested any other charge. The valence-band top is the perfect cell's highest level, moved by r²SCAN's step from its k-point to the true top, and the gap of 0.9 eV is HSE06's by our DFT code. These values leave out spin–orbit coupling, which hardly changes the ground state's gap.", "Only its likeliest places were calculated, so a lower one may have been missed. Only the nearest neighbours are listed, so longer bonds may be left out."], "caution": "The crystal's structure or ground state is in some doubt; see the notes after the results.", "values": {"host_band_gap_eV": 0.9, "stable_charges": [0], "further_charges_may_be_stable": true, "transition_levels": []}, "structure": {"cell": {"a": 14.494, "b": 7.68, "c": 6.749, "beta": 107.25}, "sites": [["Zr", "2a", 0, 0, 0], ["Zr", "4h", 0, 0.2623, 0.5], ["Sn", "4i", 0.2513, 0, 0.8341], ["Se", "4i", 0.1093, 0, 0.3982], ["Se", "4i", 0.3835, 0, 0.5614], ["Se", "8j", 0.1119, 0.2426, 0.9013]], "relaxed_in": "r²SCAN+rVV10", "starting_structure": "a calculated one from the Alexandria database"}, "ground_state": {"method": "r²SCAN+rVV10", "program": "our DFT code", "energy_above_hull_meV_per_atom": 82, "magnetic_order": "none"}, "notes_on_the_results": {"notes": ["The defect is neutral at every Fermi level, with no level found in the gap. No positive state was found to be stable in the gap. No negative state was found to be stable in the gap.", "Counting from the valence-band top, the study from r²SCAN+rVV10's energies, in the same gap, has no level in the gap.", "At a charge of 0, it has 1 Se at 2.36 Å and 2 Zr at 2.69 to 2.73 Å, and one Se atom has moved 1.3 Å away from it.", "No run was made at a positive charge, since the search stops where PBEsol shows no level of the defect's own for more holes, so such a state isn't ruled out.", "The remaining notes are on the crystal's structure and ground state.", "At its size, the gap in r²SCAN+rVV10 is typically 20 to 40% too narrow, by our tests, and can be under half the real one."], "on_the_method": {"known_error": "This sort of defect wasn't checked systematically, but donors' levels deeper than 0.1 eV were 0.3 eV from measured ones on average, and anion vacancies' 0.5 eV."}}, "run_times": {"this_property": ["Our DFT code, r²SCAN single point, 2 runs (13 atoms): 13 s (30 k-points) and 20 s (120 k-points) on 4 vCPUs (Intel Xeon).", "Our DFT code, r²SCAN single point with band energies, 2 runs (13 atoms, 72 k-points): 12 s (bands at 37 k-points) and 16 s (bands at 117 k-points) on 16 vCPUs (AMD EPYC).", "Our DFT code, r²SCAN single point with band energies, 2 runs (13 atoms): 17 s (60 k-points, bands at 4 k-points) and 19 s (72 k-points, bands at 17 k-points) on 4 vCPUs.", "Our DFT code, HSE06 single point with band energies (13 atoms, 48 k-points, bands at 3 k-points): 7.1 min on 16 vCPUs (Intel Xeon).", "Our DFT code, r²SCAN DFPT Γ-point phonons, permittivity and Born charges with their ground state (13 atoms, 72 k-points, 252-point k-mesh for the density and further k-points of its own for the field's response): 5.4 min on 16 vCPUs (Intel Xeon).", "pydefect, finite-size charge corrections, 6 runs: 2 s each on 4 vCPUs (AMD EPYC), summing to 12 s.", "Its runs, timed or not, include those on the perfect crystal, and the semilocal search for the defect's structures."]}}